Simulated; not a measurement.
{"title": "HBr splitting its H–Br bond, from starts over Si and N, on bare β-Si₃N₄(0001)", "sort": "an etchant's dissociation", "process": "chemical etching, by neutral molecules or atoms in a vacuum, with no ions, light or solvent", "equation": "the surface + HBr(g) → Br (on 1 Si) + H (on 1 N)", "notation": "A star marks an atom that is bound to the rest of the solid, a dot a dangling bond, and (g) one molecule or atom in the gas.", "surface": "bare β-Si₃N₄(0001).", "molecules": ["HBr, hydrogen bromide"], "series": [{"series": "A molecule parts over two of the surface's atoms (the proton's relay: none; the surface: bare β-Si₃N₄(0001); the atoms to which its halves are drawn: Si and N)", "what_changes": "the etchant", "here": "HBr"}, {"series": "A molecule parts over two of the surface's atoms (the etchant: HBr; the proton's relay: none; the atoms to which its halves are drawn: a cation and N)", "what_changes": "the surface and its site", "here": "bare β-Si₃N₄(0001); Si and N"}], "method": {"slab": "The slab was cut from the bulk crystal, with five atomic planes. Its lowest layers are held at the bulk's places, and their cut bonds are capped with H. Its top was annealed with the learned potential PET-MAD-S 1.6, and r²SCAN+rVV10 then chose among several forms. For this record DFT relaxed all but the 60 held atoms of the slab's 123 (Si₄₅N₆₀H₁₈), in a periodic cell of 13.16 by 13.16 Å at 120° (1.50 nm²) that is 22.5 Å high.", "dft": "Plane-wave PAW DFT, with a cutoff of 510 eV (around which the plane waves fade out), the Γ point alone, Gaussian smearing of 0.01 eV and a dipole correction. Each gas is one molecule in a box, at the same cutoff. Structures were converged on r²SCAN+rVV10's own forces, to 0.03 eV/Å unless a doubt says otherwise, by our optimiser, in which a learned potential only chooses the next point. Each energy is then a single point with a search for lower electronic states, magnetic ones included. The values in HSE06-D3(BJ), rev-vdW-DF2, RPBE and ωB97M-V are such single points on r²SCAN+rVV10's structures, and not those methods' own minima or saddles. RPBE has no dispersion term, so can put a state that dispersion binds, as it does a large adsorbed molecule, far too high.", "search": "Paths were searched with the potential PET-MAD (PET-MAD-S 1.6, learned from r²SCAN without spin), with D3(BJ) added. From 10 choices of reacting atoms it relaxed 102 poses with the bonds half made, tried to climb from 11 of them to saddles, and drove the bonds from 10 other starts, and found 11 paths, repeats included. The choices were of these sorts: over two bonded atoms; over two atoms that aren't bonded. One of the lowest paths was then tried in DFT. A lower path, or another reaction altogether, may exist. Any barrier between the gas and the path's start wasn't searched for in DFT. Beside those counts, a second search from 32 new starts, with another learned potential, offered DFT two further paths.", "zero_point_terms": "They are harmonic, from the vibrations of 7 atoms at and around the reacting bonds, with all the others held."}, "known_errors": ["This sort of step hasn't been checked against measurements. Where 17 saddles from the same search were set against experiments, mostly for small molecules on silicon and metals, r²SCAN+rVV10's energy from the gas was off by 0.38 eV on average (70% of their mean size), and too low in 16.", "In a random 44 steps with a whole barrier, a harder search from another seed moved that by a mean 0.04 eV (3%), and lowered no highest saddle by over 0.05 eV, but in two it found only a barrier 0.3 or 0.5 eV (5 or 48%) higher. Of eight with a partial or stray path, it lowered one by 1.05 eV (75% of those barriers' mean). Of 11 with no barrier, it gave a saddle in one. ", "Energies are electronic ones, extrapolated to no smearing, with no zero-point, thermal or entropy terms and no spin–orbit coupling. They hold for this slab and coverage, and the slab's size wasn't varied for this case."], "doubts": ["This is the cleaved face, whose threefold Si and twofold N atoms have states in the gap. The crystal's own narrow channels run straight through the slab, to its held back."], "reacting_bonds": {"mechanism_searched": "The molecule's Br is drawn towards Si, but may end elsewhere. Its H is drawn towards N, but may end elsewhere.", "site_and_mechanism": "over two bonded atoms", "bonds_to_break": ["Br124–H125"], "pairs_that_the_search_drew_together": ["Si85–Br124", "N99–H125"]}, "outcome": "No barrier was found along this path. DFT followed it downhill to the reacted state. It starts 0.20 eV below the reactants apart, with the gas's nearest atom 2.8 Å from one of the surface's. The gas can also stay whole, as the adsorbed complex, and the barrier from that is unknown.", "values": [{"quantity": "barrier from the path's start to its end", "definition": "No saddle was found, in r²SCAN+rVV10. The other methods didn't test that.", "eV": {"r²SCAN+rVV10": 0.0}}, {"quantity": "adsorption energy", "definition": "The energy of the adsorbed complex less that of the reactants apart. It's negative where the gas binds, before it reacts. Only places near the reacting sites were searched.", "eV": {"r²SCAN+rVV10": -0.87, "HSE06-D3(BJ)": -0.95, "rev-vdW-DF2": -0.79, "RPBE": -0.28, "ωB97M-V": -0.83}, "agreement": "The slab's 4 methods with dispersion agree on the sign, and span 0.16 eV, or 18% of r²SCAN+rVV10's value. RPBE, without dispersion, has the same sign as r²SCAN+rVV10.", "zero_point_term_to_add_eV": {"r²SCAN+rVV10": 0.07}}, {"quantity": "reaction energy", "definition": "The energy of the path's end less that of the reactants apart. It's negative where the step releases energy. The product is the minimum in which this path ends, and may not be the lowest.", "eV": {"r²SCAN+rVV10": -3.55, "HSE06-D3(BJ)": -3.68, "rev-vdW-DF2": -3.28, "RPBE": -2.79, "ωB97M-V": -3.57}, "agreement": "The slab's 4 methods with dispersion agree on the sign, and span 0.40 eV, or 11% of r²SCAN+rVV10's value. RPBE, without dispersion, has the same sign as r²SCAN+rVV10.", "zero_point_term_to_add_eV": {"r²SCAN+rVV10": 0.18}}], "notes": ["A separate search over sites and conformers found no product of this equation alone that lies more than 0.05 eV below this path's."], "states": {"about": "All of these are r²SCAN+rVV10's, unless a key names another method. An atom's number is its place in the cell, and a bonded neighbour is any atom within about 1.3 times the sum of the covalent radii, which at a saddle can be a mere contact. Energies count from the surface before the step, with any arriving gas far away. Stiff vibrations are the harmonic ones above 1300 cm⁻¹, of the atoms around the reacting bonds alone. A slab's gap and edges are those of the whole thin slab at its k-points, surface states and underside included, so they aren't the material's own. Where a molecule has no bound empty level, its LUMO is a state of its box. The dipole is the whole cell's, and is positive where its positive end is on top.", "in_order": [{"state": "the surface before the step", "is": "a minimum", "bonded_neighbours_Å": {"Si85": "N99 1.60, N79 1.70, N94 1.74", "N99": "Si85 1.60, Si72 1.68"}, "bader_charges_e": {"Si85": 3.04, "N99": -2.25}, "gap_eV": {"r²SCAN+rVV10": 2.91, "HSE06-D3(BJ)": 3.8}, "band_edges_from_the_vacuum_eV": {"r²SCAN+rVV10": {"highest_filled": -6.19, "lowest_empty": -3.28}, "HSE06-D3(BJ)": {"highest_filled": -6.75, "lowest_empty": -2.95}}, "dipole_e_Å": -1.13}, {"state": "the arriving gas", "is": "a molecule of HBr", "lengths_Å": {"Br124–H125": 1.42}, "stiff_vibrations_per_cm": [2637], "bonded_neighbours_Å": {"Br124": "H125 1.42", "H125": "Br124 1.42"}, "bader_charges_e": {"Br124": -0.13, "H125": 0.13}, "homo_lumo_gap_eV": {"r²SCAN+rVV10": 6.8, "HSE06-D3(BJ)": 7.31}}, {"state": "the adsorbed complex", "is": "a minimum off the path, the lowest that was found with the gas whole, which may lie at another site", "energy_eV": -0.87, "lengths_Å": {"Br124–H125": 1.44, "Br124–Si85": 2.49, "Br124–N103": 2.73}, "stiff_vibrations_per_cm": [2457], "bonded_neighbours_Å": {"Si85": "N99 1.61, N79 1.72, N94 1.78, Br124 2.49", "N103": "Si93 1.60, Si67 1.70", "Br124": "H125 1.44, Si85 2.49", "H125": "Br124 1.44"}, "bader_charges_e": {"Si85": 3.06, "N103": -2.24, "Br124": -0.08, "H125": 0.13, "sum over the atoms from the gas": 0.05}, "gap_eV": {"r²SCAN+rVV10": 2.76, "HSE06-D3(BJ)": 3.64}, "dipole_e_Å": -0.64}, {"state": "the path's start", "is": "no minimum, but the point from which DFT's free relaxation began, as the potential's search placed it", "energy_eV": -0.2, "lengths_Å": {"Br124–H125": 1.42, "Si85–Br124": 4.04, "N99–H125": 2.8}}, {"state": "the path's end", "is": "a minimum", "energy_eV": -3.55, "lengths_Å": {"Br124–H125": 3.25, "Si85–Br124": 2.19, "N99–H125": 1.01}, "stiff_vibrations_per_cm": [3525], "bonded_neighbours_Å": {"Si85": "N99 1.71, N79 1.74, N94 1.79, Br124 2.19", "N99": "H125 1.01, Si85 1.71, Si72 1.72", "Br124": "Si85 2.19", "H125": "N99 1.01"}, "bader_charges_e": {"Si85": 3.11, "N99": -2.0, "Br124": -0.71, "H125": 0.41, "sum over the atoms from the gas": -0.31}, "gap_eV": {"r²SCAN+rVV10": 2.83, "HSE06-D3(BJ)": 3.71}, "dipole_e_Å": -1.1}]}, "structures": {"about": "Positions in Å of the reacting groups and the atoms that hold them, with the vacuum along +z. The minima and saddles are r²SCAN+rVV10's. The slab is periodic in its plane, so two bonded atoms may be printed a cell apart.", "the path's start": "Si72 -1.18 2.40 11.64; N79 2.01 1.44 11.55; Si85 1.33 2.35 12.81; N94 2.19 3.79 13.26; N99 -0.26 2.37 13.05; Br124 0.49 1.21 16.60; H125 -0.49 1.84 15.79", "the path's end": "Si72 -1.19 2.42 11.57; N79 1.95 1.40 11.62; Si85 1.47 2.19 13.10; N94 2.20 3.82 13.22; N99 -0.22 2.39 12.98; Br124 1.92 1.29 15.05; H125 -0.69 2.77 13.80"}, "run_times": ["search for the step's paths with the learned potential PET-MAD and D3(BJ) (125 atoms): 1,196 s on 16 vCPUs (AMD EPYC).", "starts for a second search with the learned potential PET-MAD and D3(BJ) (125 atoms): 384 s on 8 vCPUs (AMD EPYC).", "searches for saddles and their ends with a learned potential, and not DFT (125 atoms): 17 s on one shared H100.", "single points on a second search's paths with the learned potential PET-MAD and D3(BJ) (125 atoms): 100 s on 4 vCPUs (AMD EPYC).", "r²SCAN+rVV10 relaxation, with the learned potential PET-MAD choosing the steps, 3 runs (123 to 125 atoms): 29 to 40 s each on 16 vCPUs (AMD EPYC).", "r²SCAN+rVV10 single point, with a search for lower electronic states, 5 runs (123 to 125 atoms): 37 to 55 s each on 16 vCPUs (AMD EPYC).", "r²SCAN+rVV10 relaxation of a molecule in the DFT code, with the learned potential PET-MAD choosing the steps (2 atoms): 11 s on 8 vCPUs (AMD EPYC).", "r²SCAN+rVV10 single point of a molecule in the DFT code, with a search for lower electronic states (2 atoms): 13 s on 8 vCPUs (AMD EPYC).", "r²SCAN+rVV10 search for saddles and their ends in the DFT code, with the learned potential PET-MAD choosing the steps (125 atoms): 157 s on 16 vCPUs (AMD EPYC).", "search for the lowest product with the learned potential PET-MAD and D3(BJ) (125 atoms): 713 s on 16 vCPUs (AMD EPYC).", "rev-vdW-DF2 single point of a molecule in the DFT code, with a search for lower electronic states (2 atoms): 11 s on 8 vCPUs (AMD EPYC).", "RPBE single point of a molecule in the DFT code, with a search for lower electronic states (2 atoms): 6 s on 8 vCPUs (AMD EPYC).", "HSE06-D3(BJ) single point of a molecule in the DFT code, with a search for lower electronic states (2 atoms): 15 s on 8 vCPUs (AMD EPYC).", "ωB97M-V single point of a molecule in the DFT code, with a search for lower electronic states (2 atoms): 37 s on 8 vCPUs (AMD EPYC).", "rev-vdW-DF2 single point, with a search for lower electronic states (123 atoms): 29 s on 16 vCPUs (AMD EPYC).", "RPBE single point, with a search for lower electronic states (123 atoms): 28 s on 16 vCPUs (AMD EPYC).", "HSE06-D3(BJ) single point, with a search for lower electronic states (123 atoms): 13 s on one H200.", "ωB97M-V single point, with a search for lower electronic states (123 atoms): 30 s on one H200.", "rev-vdW-DF2 single points on 2 structures in the DFT code, with a search for lower electronic states (125 atoms): 60 s on 16 vCPUs (AMD EPYC).", "RPBE single points on 2 structures in the DFT code, with a search for lower electronic states (125 atoms): 33 s on 16 vCPUs (AMD EPYC).", "HSE06-D3(BJ) single points on 2 structures in the DFT code, with a search for lower electronic states (125 atoms): 26 s on one H200.", "ωB97M-V single points on 2 structures in the DFT code, with a search for lower electronic states (125 atoms): 45 s on one H200.", "r²SCAN+rVV10 force constants by finite differences in the DFT code, 3 runs (123 to 125 atoms): 146 to 323 s each on 16 vCPUs (AMD EPYC).", "r²SCAN+rVV10 force constants by finite differences in the DFT code (2 atoms): 19 s on 8 vCPUs (AMD EPYC)."]}